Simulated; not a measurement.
{"material": "amorphous Si₆₃B₂₂Zn₁₅ oxide", "family": "silicate glasses and oxynitrides", "design": {"base": "Si", "second": "Zn", "second_percent": 15, "third": "B", "third_percent": 22, "fourth": null, "fourth_percent": 0, "nitrogen": 0}, "nominal_atomic_percent": {"B": 8.03, "O": 63.5, "Si": 22.99, "Zn": 5.47}, "method": "One cell of this glass, which learned potentials quenched from the melt and DFT then relaxed. One cell's values scatter about the glass's. Springs kept the hot anions from pairing. So fast a quench leaves more disorder than a real glass has, and the composition may really crystallise or unmix. VASP then calculated the cells in r²SCAN+rVV10 at one k-point, without spin. A cell counts as relaxed if no force is over 0.15 eV/Å. A learned potential proposes how the ions follow a strain or a field, and directions in which it slides are pinned. That can leave one cell's modulus a fifth too high. The moduli are Voigt's averages, an upper bound. Neighbours are counted within 1.32 times the cation's usual distance to its three nearest anions, and their means are over the cations. The mean bond length averages each kind of bond's median. The formation energy is from the elements' crystals and molecules, whose runs had their own cutoff and k-meshes, with no correction. The electrons' responses are plain r²SCAN's. The spectrum is of independent electrons on a finer mesh, with the empty bands raised by HSE06's shift. Tauc's line is fitted where α is 30,000 to 200,000 per cm, and no gap is given where it ends well below the cells' lowest transitions. The index is at 633 nm, from ε∞ in a finite field, with that spectrum's dispersion.", "check_against_measurements": {"summary": "Against measurements on dense films and bulk glasses of oxides and oxynitrides, this method's mean error, and its root-mean-square error in a change, were: density 1% low and 5% (45 cases); Young's modulus 18% low and 21% (29 cases); index 1% high and 3% (34 cases); dielectric constant κ 3% low and 37% (76 cases); Tauc gap 13% low and 23% (31 cases, and 1 with no value). Over amorphous materials of all sorts, they were 1% high and 2% for 50 bond lengths, and 1% high and 13% for 53 coordination numbers. No formation energy or thermal conductivity was compared.", "properties": {"density": {"bar": "met", "least_change_taken_as_resolved": "12%"}, "Young's modulus": {"bar": "missed, with an error in a change of 21% (23% among films), against a bar of 11% and 64% for predicting no change", "least_change_taken_as_resolved": "26%"}, "refractive index": {"bar": "missed, with an error in a change of 4.1% among films, against a bar of 3.5% and 19% for predicting no change", "least_change_taken_as_resolved": "7%"}, "dielectric constant κ": {"bar": "missed, with an error in a change of 37% (45% among films), against a bar of 15% and 90% for predicting no change", "least_change_taken_as_resolved": "57%"}, "Tauc gap": {"bar": "missed, with an error in a change of 23%, against a bar of 9% and 39% for predicting no change", "least_change_taken_as_resolved": "26%"}, "mean bond length": {"bar": "missed, with an error in a change of 2.7% among films, against a bar of 2% and 22% for predicting no change", "least_change_taken_as_resolved": "4%"}, "mean coordination number": {"bar": "missed, with an error in a change of 13% (15% among films), against a bar of 10% and 69% for predicting no change", "least_change_taken_as_resolved": "17%"}}}, "atoms_in_the_cell": {"B": 8, "O": 64, "Si": 23, "Zn": 6}, "density_g_per_cm3": 2.505, "youngs_modulus_gpa": 43.746, "mean_coordination": 3.811, "mean_bond_length_angstrom": 1.636, "formation_energy_ev_per_atom": -2.703, "bulk_modulus_gpa": 34.53, "shear_modulus_gpa": 16.971, "failures": [], "structure_from_the_learned_potential": {"cubic_cell_side_angstrom": 11.268, "positions_angstrom": {"B": [[1.754, 6.107, 4.823], [7.583, 0.768, 0.668], [11.002, 9.682, 4.085], [10.497, 10.56, 9.456], [4.423, 6.148, 8.599], [8.377, 6.659, 1.725], [10.411, 0.499, 0.445], [0.736, 6.816, 7.0]], "O": [[1.436, 5.27, 3.805], [0.25, 3.697, 2.175], [8.905, 4.284, 4.621], [6.654, 3.955, 3.276], [2.716, 7.047, 4.66], [3.961, 3.503, 7.634], [6.823, 0.482, 1.786], [5.789, 10.669, 3.877], [3.653, 5.338, 9.4], [5.628, 10.006, 6.39], [9.063, 5.618, 9.361], [11.216, 6.304, 8.008], [7.472, 8.887, 4.774], [7.258, 4.532, 11.03], [4.439, 2.796, 9.993], [9.404, 2.44, 9.138], [5.159, 4.15, 5.469], [4.309, 7.491, 8.639], [9.933, 4.377, 0.188], [4.797, 5.887, 3.466], [8.651, 0.319, 4.365], [7.132, 1.453, 10.885], [3.935, 8.498, 11.018], [4.946, 8.285, 4.544], [6.569, 0.465, 8.279], [2.256, 9.109, 9.075], [9.113, 10.374, 9.307], [0.899, 9.619, 3.4], [7.049, 9.155, 8.341], [8.781, 10.343, 6.741], [1.97, 0.644, 2.479], [2.956, 0.815, 4.89], [10.663, 1.886, 0.477], [1.083, 5.957, 6.004], [9.311, 6.997, 4.741], [9.849, 9.169, 3.474], [4.481, 1.355, 2.757], [10.734, 3.602, 7.204], [10.08, 1.343, 6.294], [8.016, 7.77, 2.441], [4.702, 10.017, 8.977], [2.062, 9.717, 1.08], [8.875, 0.231, 0.761], [1.818, 3.351, 9.41], [10.954, 11.201, 10.523], [8.822, 5.592, 6.903], [9.289, 7.982, 7.994], [8.579, 6.694, 0.394], [8.587, 5.494, 2.403], [2.544, 2.998, 3.383], [10.951, 11.034, 1.619], [8.988, 2.927, 2.258], [10.886, 10.375, 5.228], [6.955, 5.948, 4.988], [1.978, 10.483, 6.744], [5.337, 5.678, 7.683], [4.628, 10.275, 1.541], [1.059, 8.126, 6.95], [3.617, 7.931, 2.29], [6.671, 3.355, 7.587], [11.24, 10.093, 8.42], [0.257, 2.963, 4.693], [3.869, 0.82, 7.373], [1.382, 1.781, 6.765]], "Si": [[0.012, 2.461, 6.22], [4.004, 7.292, 3.714], [5.923, 10.271, 7.958], [5.842, 4.973, 4.275], [8.607, 8.194, 3.892], [8.265, 4.085, 3.116], [1.342, 9.478, 7.799], [1.102, 3.715, 3.541], [9.547, 11.248, 5.632], [2.594, 0.702, 6.481], [3.565, 9.105, 1.183], [8.522, 5.705, 5.319], [5.408, 0.066, 2.475], [8.662, 5.233, 10.887], [9.62, 6.418, 8.099], [3.001, 1.453, 3.426], [3.326, 3.732, 9.169], [8.594, 9.422, 8.045], [10.291, 3.22, 1.258], [5.359, 4.165, 7.084], [5.955, 9.471, 4.922], [3.787, 8.776, 9.442], [1.17, 10.578, 2.106]], "Zn": [[8.178, 1.034, 9.233], [0.009, 2.989, 9.066], [9.068, 11.181, 2.651], [6.143, 3.15, 10.688], [5.096, 1.719, 8.406], [8.682, 3.473, 7.697]]}}, "structure_relaxed_by_dft": {"cubic_cell_side_angstrom": 11.252, "positions_angstrom": {"B": [[1.757, 6.087, 4.827], [7.577, 0.768, 0.666], [10.999, 9.674, 4.103], [10.489, 10.539, 9.428], [4.412, 6.149, 8.566], [8.353, 6.667, 1.728], [10.406, 0.499, 0.427], [0.735, 6.8, 6.998]], "O": [[1.405, 5.271, 3.802], [0.26, 3.677, 2.164], [8.902, 4.264, 4.599], [6.639, 3.918, 3.264], [2.728, 7.019, 4.664], [3.929, 3.512, 7.619], [6.832, 0.466, 1.791], [5.78, 10.655, 3.884], [3.646, 5.345, 9.379], [5.59, 9.983, 6.391], [9.043, 5.624, 9.354], [11.192, 6.3, 8.007], [7.466, 8.876, 4.797], [7.26, 4.522, 11.039], [4.443, 2.808, 9.974], [9.39, 2.426, 9.114], [5.127, 4.119, 5.446], [4.29, 7.494, 8.599], [9.936, 4.389, 0.184], [4.793, 5.865, 3.443], [8.644, 0.32, 4.343], [7.111, 1.46, 10.875], [3.924, 8.47, 11.001], [4.954, 8.258, 4.531], [6.564, 0.458, 8.268], [2.24, 9.096, 9.056], [9.1, 10.343, 9.295], [0.911, 9.629, 3.411], [7.023, 9.133, 8.334], [8.746, 10.35, 6.739], [1.972, 0.659, 2.494], [2.984, 0.834, 4.89], [10.656, 1.889, 0.44], [1.103, 5.929, 6.019], [9.298, 6.98, 4.748], [9.848, 9.153, 3.487], [4.491, 1.36, 2.744], [10.728, 3.612, 7.197], [10.05, 1.361, 6.286], [7.996, 7.772, 2.459], [4.688, 10.011, 8.988], [2.068, 9.715, 1.081], [8.873, 0.232, 0.742], [1.802, 3.349, 9.417], [10.954, 11.172, 10.498], [8.805, 5.561, 6.896], [9.262, 7.968, 7.945], [8.568, 6.705, 0.396], [8.541, 5.489, 2.397], [2.56, 3.016, 3.385], [10.946, 11.032, 1.618], [8.975, 2.918, 2.226], [10.865, 10.368, 5.245], [6.94, 5.906, 4.986], [1.998, 10.463, 6.719], [5.319, 5.673, 7.645], [4.636, 10.247, 1.546], [1.048, 8.113, 6.93], [3.602, 7.916, 2.291], [6.644, 3.338, 7.569], [11.219, 10.088, 8.376], [0.264, 2.944, 4.68], [3.865, 0.833, 7.388], [1.376, 1.766, 6.759]], "Si": [[0.012, 2.462, 6.214], [4.005, 7.27, 3.707], [5.898, 10.257, 7.954], [5.826, 4.94, 4.257], [8.599, 8.188, 3.907], [8.249, 4.068, 3.097], [1.34, 9.467, 7.767], [1.103, 3.712, 3.533], [9.52, 11.246, 5.63], [2.602, 0.706, 6.475], [3.564, 9.087, 1.181], [8.511, 5.679, 5.309], [5.415, 0.061, 2.476], [8.655, 5.24, 10.879], [9.595, 6.405, 8.084], [3.017, 1.47, 3.424], [3.311, 3.736, 9.164], [8.565, 9.407, 8.025], [10.285, 3.214, 1.239], [5.334, 4.154, 7.06], [5.945, 9.452, 4.927], [3.771, 8.763, 9.426], [1.18, 10.575, 2.111]], "Zn": [[8.164, 1.025, 9.225], [0.001, 2.988, 9.062], [9.08, 11.143, 2.636], [6.12, 3.16, 10.717], [5.117, 1.737, 8.389], [8.666, 3.461, 7.673]]}}, "run_times": ["melt and quench on the learned potential PET-MAD-S 1.6 (with VASP's single points, to correct its pressure), 6 runs (99 to 101 atoms): 5,395 to 6,473 s each on 4 vCPUs (AMD EPYC).", "r²SCAN+rVV10 relaxation in VASP, 6 runs (99 to 101 atoms): 440 to 1,488 s each on 16 vCPUs (AMD EPYC, Intel Xeon).", "r²SCAN response to a field in VASP, 4 runs (99 to 101 atoms): 891 to 1,179 s each on 16 vCPUs (AMD EPYC, Intel Xeon).", "r²SCAN response to a field in VASP (again, by damped steps, as the Born charges had missed their sum rule), 4 runs (99 to 101 atoms): 978 to 3,124 s each on 16 vCPUs (AMD EPYC, Intel Xeon).", "r²SCAN+rVV10 force constants in VASP, 4 runs (99 to 101 atoms): 870 to 1,830 s each on 16 vCPUs (AMD EPYC, Intel Xeon).", "r²SCAN+rVV10 elastic constants in VASP, 5 runs (99 to 101 atoms): 1,382 to 2,738 s each on 16 vCPUs (AMD EPYC, Intel Xeon).", "HSE06 levels in VASP, 4 runs (99 to 101 atoms): 119 to 136 s each on 16 vCPUs (AMD EPYC, Intel Xeon).", "r²SCAN optical spectrum in VASP, 4 runs (99 to 101 atoms): 390 to 1,327 s each on 16 vCPUs (AMD EPYC, Intel Xeon).", "r²SCAN+rVV10 elastic constants in VASP, with no result: 1,475 s on 16 vCPUs (AMD EPYC)."]}